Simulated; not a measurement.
{"formula": "Cu2CdIn2Se5", "space_group": "Cm", "property": "lattice thermal conductivity", "of": {"temperature_K": 600}, "method": {"name": "the phonons' Boltzmann equation with three-phonon, four-phonon and isotope scattering but none by electrons, and wave-like tunnelling between branches, on forces from r²SCAN+rVV10", "program": "The DFT code, phono3py 4.13 and FourPhonon 1.3, with our own scripts for the force constants", "known_error": "In our tests near 300 K, some in PBEsol, crystals that were too anharmonic for this method or had imaginary modes came out at 0.3 to 4 times the measured value."}, "notes": ["The crystal is taken as perfectly ordered, and any mixing of its elements on one kind of site, as in a solid solution, would usually lower the conductivity, and greatly if their masses differ widely.", "An element's sites are numbered in the order in which the structure lists them.", "The supercells' electrons are smeared by 0.2 eV, which weakens any anomaly that comes from the Fermi surface.", "Wavevectors q are in the reciprocal axes of the conventional cell.", "The remaining notes are on the crystal's structure and ground state.", "r²SCAN+rVV10 puts Cu's and Ag's filled d levels too high, so such a compound's gap is typically 0.6 to 1.1 eV too narrow, and can close."], "caution": "Some of these results are doubtful; see the notes after them.", "values": {"conductivity_W_per_m_K": null}, "structure": {"cell": {"a": 21.541, "b": 4.139, "c": 5.826, "beta": 105.61}, "sites": [["Cu", "2a", 0, 0, 0], ["Cu", "2a", 0.1914, 0, 0.1984], ["Cd", "2a", 0.4007, 0, 0.417], ["In", "2a", 0.5951, 0, 0.6087], ["In", "2a", 0.7939, 0, 0.8169], ["Se", "2a", 0.0953, 0, 0.3332], ["Se", "2a", 0.288, 0, 0.5324], ["Se", "2a", 0.4988, 0, 0.7927], ["Se", "2a", 0.6948, 0, 0.9895], ["Se", "2a", 0.9031, 0, 0.1385]], "relaxed_in": "r²SCAN+rVV10", "starting_structure": "a calculated one, made by putting other elements into a structure from the Materials Project or the Crystallography Open Database and relaxing it with the learned potential PET-OMat"}, "ground_state": {"method": "r²SCAN+rVV10", "program": "dft", "energy_above_hull_meV_per_atom": 11, "magnetic_order": "none"}, "notes_on_the_results": {"notes": ["The conductivity isn't settled, since in displacements as large as thermal motion's at 600 K the cubic forces are 32.1% of the harmonic ones, and we trust force constants of the lattice at rest only up to 30%. The fitted force constants give no imaginary phonon.", "Its phonons' widths are on average 8.9% of their frequencies, where we trust this perturbation theory only up to 8%. The solution itself came to 1.93 W/(m K), as a mean over directions. That and the figures below may be far off, and count as no values. In our tests, crystals that were too anharmonic mostly came out at 0.4 to 0.9 times their measured conductivities, but CuI at 4 times. The force constants were fitted to the forces in 142 randomly displaced supercells, without the long-range forces of Born charges, which need a gap.", "By direction, the solution came to 1.92 W/(m K) along a, 2.01 along b and 1.84 along c.", "In r²SCAN+rVV10 the crystal has no gap, or one of under 0.1 eV. Heat that electrons carry, which is most of a good metal's, is left out, and so is their scattering of phonons. In our test, InAs, InSb and black phosphorus, whose calculated gaps are under 0.1 eV, came within 13% of their measured conductivities. Cu, TiC and θ-TaN came within 15% of the lattice's part in published calculations that have that scattering, but W was 4 times as high. Al was about 2 to 3.5 times as high as published even without it. TiN, HfN, TaC and NbC, which were checked for their high values, were 4 to 9 times as high as published lattice parts.", "The heat capacity is 1.64 MJ/(m³ K). In displacements as large as classical thermal motion's, the cubic forces are 32% of the harmonic ones. The strongest bonds set that figure, which says little of a loosely held atom. Over all the modes, most of which carry little heat, the phonons' widths are on average 8.9% of their frequencies. Four-phonon collisions make 36% of the scattering of those that carry the heat.", "Half of the heat is carried by phonons below 25 cm⁻¹, and nine tenths below 68, in a spectrum that reaches 229 and whose widest gap runs from 151 to 168. Half is carried by free paths of over 60 nm, in modes that hold 0.48% of the heat capacity. Half is carried by phonons that are faster than 2.0 km/s, and half by those that live longer than 30 ps. These medians follow whichever modes still carry the heat, so more scattering can raise them.", "By frequency, 30% of the heat is carried below 20 cm⁻¹, and from there, in steps of 10 cm⁻¹, the shares are 32, 17, 6, 3, 3, 2, 2 and 2%, with 3% above 100. By branch, counted from the lowest at each wavevector, the first 6 carry 29, 31, 17, 5, 2 and 1%, and the other 24 together 15%.", "These are the 8 modes with the largest shares of the heat on this mesh of 990 wavevectors, each with its number of equivalent wavevectors, its frequency, speed and lifetime, and their joint share: branch 3 at q = (0, 0, 1/11), ×2, 21 cm⁻¹, 3.9 km/s, 64 ps, 3.3%; branch 3 at q = (1/3, 0, 0), ×2, 22 cm⁻¹, 3.9 km/s, 54 ps, 2.9%; branch 2 at q = (1/3, 0, 0), ×2, 12 cm⁻¹, 2.2 km/s, 140 ps, 2.5%; branch 3 at q = (1/3, 0, −1/11), ×2, 26 cm⁻¹, 4.0 km/s, 40 ps, 2.2%; branch 2 at q = (0, 1/15, 1/11), ×4, 15 cm⁻¹, 2.1 km/s, 81 ps, 2.2%; branch 1 at q = (0, 0, 1/11), ×2, 11 cm⁻¹, 2.2 km/s, 120 ps, 2.2%; branch 3 at q = (0, 1/15, 0), ×2, 22 cm⁻¹, 4.0 km/s, 38 ps, 2.1%; branch 1 at q = (1/3, 1/15, 0), ×4, 15 cm⁻¹, 2.1 km/s, 80 ps, 2.1%. The modes nearest Γ also stand for the longer waves that the mesh misses, so their shares, and those of the lowest frequencies, depend on the mesh. The four-phonon rates are sampled at random, so the lifetime and share of a mode that is scattered mostly that way can be far off.", "It would be 63% higher without four-phonon scattering, the same with one isotope of each element, and the same by relaxation times, which treat every collision as resisting the flow. Tunnelling between modes gives 10% of it, or 0.19 W/(m K), which is left out of the shares of the heat above. Our own correction for the longest sound waves, which phono3py's mesh samples poorly, gives 14% of the conductivity. In grains of 100 nm, whose walls scatter every phonon, it is 1.24 W/(m K), or 64% as much. Of the heat in those grains, tunnelling aside, half is carried below 32 cm⁻¹ and nine tenths below 85, and the lowest three branches carry 65%. With the bulk crystal's tunnelling, the conductivity within such a grain is 1.18 W/(m K) along a, 1.41 along b and 1.12 along c. Tunnelling isn't calculated again for the mean values without four-phonon scattering, with one isotope of each element and in grains, but is held at 0.19 W/(m K).", "By the fitted force constants, the lowest optical mode at Γ is 35 cm⁻¹, moving the atoms mostly along b, with 37% of its kinetic energy on Se (14% on Se5), 31% on Cd, 21% on In (14% on In1) and 11% on Cu; and the lowest mode of the waves that double the cell, at the zone-boundary point q = (1, 0, 0), is 21 cm⁻¹, moving the atoms mostly along b, with 44% of its kinetic energy on Se (16% on Se4 and 12% on Se2), 33% on In (19% on In2 and 14% on In1) and 16% on Cu (14% on Cu2). Under 40 cm⁻¹ the fit can be off by tens of cm⁻¹, and can hide a weak instability.", "At 600 K its phonons are strongly damped. Heat then also shifts their frequencies, which is left out, and can change the value by a third or more.", "A separate calculation of its harmonic spectrum, by frozen waves, found no imaginary mode at its own wavevectors."]}, "run_times": {"this_property": ["Drawing of randomly displaced supercells: 1 s on 4 vCPUs (AMD EPYC).", "r²SCAN+rVV10 single point, 146 runs: from 17 s (30 atoms, 20 k-points) to 1.7 min (50 atoms, 24 k-points) on 16 vCPUs (AMD EPYC), summing to 2.0 h.", "phono3py and FourPhonon, phonon Boltzmann transport with three-phonon scattering and randomly sampled four-phonon processes, after a fit of force constants to given forces (10 atoms, 990 three-phonon q-points): 6.1 min on 16 vCPUs (Intel Xeon).", "Together these used 33 vCPU-hours."]}}